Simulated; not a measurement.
{"subject": "Segregation of Al in place of Ru to the metastable form of the coincidence interface of RuAl(110) with O-terminated α-quartz SiO2(0001)", "series": ["Guests in place of Ru at the metastable form of the coincidence interface of RuAl(110) with O-terminated α-quartz SiO2(0001), in which the guest changes", "Al in place of Ru at the interfaces of RuAl (CsCl type), in which the other material or the faces that meet changes"], "method": "Plane-wave PAW r²SCAN, at a cutoff of 540 eV, with no spin–orbit coupling, zero-point energy or entropy. The periodic cell has 234 sites and one guest for every 1.26 nm² of the interface, 8.4 Å from its images. Its size is fixed, and its second interface, whose atoms are held, is 13.8 Å away across the RuAl. The learned potential PET-MAD proposed forms at the interface from 67 starts. r²SCAN relaxed 7 of those forms, mostly the likeliest to be lowest. The perfect crystal, in a cell of 128 sites, was searched likewise. A guest beside a vacancy wasn't tried, and a large one may lie lower there. Nor was it tried on the sites of the SiO2 or inside that, where it may lie lower. Relaxations ran to 0.015 eV/Å, looser than the program's default, on 3 k-points with a Gaussian smearing of 0.25 eV. Each energy is a single point on 19 k-points, at a smearing of 0.15 eV, with a search for lower electronic states, extrapolated to no smearing. In those the program solves a few k-points and interpolates to the rest, which isn't its default, and the search's trials take a coarser mesh. The other cells' meshes are about as dense. The other methods are such single points on r²SCAN's lowest structures, scaled to their own volume of RuAl: PBEsol (510 eV, lengths × 0.9975) and RPBE (510 eV, lengths × 1.0131). Neighbours are an element's atoms up to 1.25 times as far as its nearest. A segregation energy is a form's energy less that of the guest's lowest form in the perfect crystal, so a negative one means that the interface binds it. The perfect crystal's lowest form was also relaxed in r²SCAN in a cell of 432 sites. That changes its lowest energy by -0.13 eV in r²SCAN, and the segregation energies count from there. PBEsol and RPBE take r²SCAN's change. Whether the guest would dissolve or precipitate isn't tested.", "known_errors": "In our tests on 6 cases at interfaces, twice the area moved the lowest segregation energy by 0.04 eV on average (8% of the mean size, and at most 0.11 eV), and the change in the work of separation by 0.07 eV on average (8% of the mean size, and at most 0.18 eV). Harder searches on other potentials found a form over 0.05 eV lower, in the bulk or at the interface, in none of 20 random cases, and on the faces in 4 of 20. None of those tests had a compound wire or SiO2. ", "lab_check": "Too few measurements could be compared to pass or fail our segregation energies at interfaces. Against the only one, a loosely measured enthalpy at Al's interface with Al₂O₃, r²SCAN bound the guest too weakly, by 57% of the measured size.", "clean_interface": {"method": "r²SCAN", "surface_cells_of_wire_and_partner": [10, 6], "angle_between_their_shortest_lattice_vectors_deg": 0.0, "wire_strain_percent": 0, "partner_principal_strains_percent": [1.1, -1.0], "wire_thickness_A": 13.8, "partner_thickness_A": 10.8, "wire_atoms_in_a_full_layer": 20, "wire_atoms_added_at_the_interface": 12, "wires_outer_layers": [{"atoms": 12, "spacing_from_the_partners_first_layer_A": 1.1}], "pairs_across_the_interface": {"Al-O": {"shortest_A": 1.73, "within_2.24_A": {"pairs_per_nm2": 11.9, "mean_A": 1.87}}, "Al-Si": {"shortest_A": 2.62, "within_2.78_A": {"pairs_per_nm2": 0.8, "mean_A": 2.62}}, "Ru-O": {"shortest_A": 2.02, "within_2.54_A": {"pairs_per_nm2": 5.6, "mean_A": 2.19}}, "Ru-Si": {"shortest_A": 2.67, "within_3.08_A": {"pairs_per_nm2": 1.6, "mean_A": 2.83}}}, "work_of_separation_J_m2": 5.75, "parted_face": "The faces keep the interface's own arrangement or number of atoms, so they aren't both perfect.", "work_of_adhesion_against_a_perfect_face_J_m2": 5.1, "work_of_parting_one_layer_within_the_wire_J_m2": 2.83, "bonds_that_the_partners_bare_face_formed_A": {"O-O": [1.45, 1.61, 1.61, 1.62, 1.62]}, "partner": "Every layer of it has distorted, by 0.16 to 1.11 Å.", "doubts": ["Some of these results are doubtful; see the notes after them."], "found_by": "learned potentials' searches over translations and the number of the wire's formula units, with the lowest forms relaxed in r²SCAN. The orientation and termination were chosen, and the interface was kept sharp.", "antisites": "The clean interface already has Ru on sites of the crystal's Al (0.5 to 2.6 Å from the plane). Sites here are named by their atoms in the clean cell. So a guest or vacancy in such an atom's place is really on the other sublattice, and its binding includes that antisite's removal, while the other element in its place restores the crystal's order.", "notes_on_the_results": {"doubts": ["It has an electronic state 0.21 eV a cell below the one in which it was relaxed."]}}, "doubts": ["Some of these results are doubtful; see the notes after them."], "in_the_perfect_crystal": [{"form": "in place of Ru", "r²SCAN": {"site_without_the_guest": {"neighbours": "8 Al at a mean 2.58 Å and 6 Ru at a mean 2.98 Å", "Voronoi_volume_A3": 13.3}, "guest_to_neighbours_A": {"Al": [2.72, 2.72, 2.72, 2.72, 2.72, 2.72, 2.72, 2.72], "Ru": [2.88, 2.88, 2.88, 2.88, 2.88, 2.88]}, "guest_Voronoi_volume_A3": 14.4, "largest_move_of_the_host_A": 0.14, "guest_Bader_charge_e": 0.66}}], "at_the_interface": [{"form": "in place of Ru, 0.5 Å from the plane", "such_places_per_nm2": 0.79, "r²SCAN": {"site_without_the_guest": {"neighbours": "2 O at a mean 2.17 Å and 4 Ru at a mean 2.54 Å", "Voronoi_volume_A3": 14.7}, "guest_off_that_site_A": 0.32, "guest_to_neighbours_A": {"O": [1.8, 1.88]}, "guest_Voronoi_volume_A3": 13.8, "largest_move_of_the_host_A": 0.19, "guest_Bader_charge_e": 2.22, "segregation_energy_eV": -2.95}}, {"form": "off its site, 0.7 Å from the plane, with one Ru site left empty 2.5 Å away", "such_places_per_nm2": 0.79, "r²SCAN": {"site_without_the_guest": {"neighbours": "2 O at a mean 2.29 Å, 2 Ru at a mean 2.50 Å, 5 Al at a mean 2.72 Å and 1 Si at a mean 2.67 Å", "Voronoi_volume_A3": 13.7}, "guest_off_that_site_A": 2.45, "guest_to_neighbours_A": {"O": [1.94, 1.97], "Ru": [2.47, 2.52], "Si": [2.64], "Al": [2.65, 2.8, 3.12, 3.31]}, "guest_Voronoi_volume_A3": 15.5, "largest_move_of_the_host_A": 0.7, "guest_Bader_charge_e": 1.98, "segregation_energy_eV": -2.87}}, {"form": "in place of Ru, 0.8 Å from the plane (the roomiest site)", "such_places_per_nm2": 0.79, "r²SCAN": {"site_without_the_guest": {"neighbours": "1 O at a mean 2.20 Å, 4 Ru at a mean 2.50 Å and 3 Al at a mean 2.84 Å", "Voronoi_volume_A3": 16.4}, "guest_to_neighbours_A": {"O": [1.86], "Ru": [2.45, 2.51, 2.57, 2.85]}, "guest_Voronoi_volume_A3": 16.1, "largest_move_of_the_host_A": 0.19, "guest_Bader_charge_e": 1.95, "segregation_energy_eV": -2.49}}, {"form": "in place of Ru, 2.6 Å from the plane", "such_places_per_nm2": 0.79, "r²SCAN": {"site_without_the_guest": {"neighbours": "6 Ru at a mean 2.60 Å, 6 Al at a mean 2.87 Å and 2 O at a mean 3.57 Å", "Voronoi_volume_A3": 14.3}, "guest_to_neighbours_A": {"Ru": [2.48, 2.51, 2.56, 2.57, 2.61, 2.73], "Al": [2.82, 2.9, 2.91, 2.94, 2.95, 3.18], "O": [3.36, 3.99]}, "guest_Voronoi_volume_A3": 15.2, "largest_move_of_the_host_A": 0.48, "guest_Bader_charge_e": 1.97, "segregation_energy_eV": -1.93}}, {"form": "in place of Ru, 0.6 Å from the plane", "such_places_per_nm2": 0.79, "r²SCAN": {"site_without_the_guest": {"neighbours": "1 O at a mean 2.17 Å, 4 Ru at a mean 2.65 Å and 4 Al at a mean 2.80 Å", "Voronoi_volume_A3": 15.6}, "guest_off_that_site_A": 0.32, "guest_to_neighbours_A": {"O": [1.82], "Ru": [2.48, 2.51, 2.92]}, "guest_Voronoi_volume_A3": 16.5, "largest_move_of_the_host_A": 0.33, "guest_Bader_charge_e": 1.83, "segregation_energy_eV": -1.73}}, {"form": "in place of Ru, 0.7 Å from the plane", "such_places_per_nm2": 0.79, "r²SCAN": {"site_without_the_guest": {"neighbours": "1 O at a mean 2.02 Å, 5 Ru at a mean 2.66 Å and 3 Al at a mean 2.79 Å", "Voronoi_volume_A3": 14.8}, "guest_to_neighbours_A": {"O": [1.78]}, "guest_Voronoi_volume_A3": 14.5, "largest_move_of_the_host_A": 0.68, "guest_Bader_charge_e": 2.05, "segregation_energy_eV": -1.43}}, {"form": "in place of Ru, 2.5 Å from the plane (the tightest site)", "such_places_per_nm2": 0.79, "r²SCAN": {"site_without_the_guest": {"neighbours": "7 Al at a mean 2.60 Å and 6 Ru at a mean 2.94 Å", "Voronoi_volume_A3": 13.6}, "guest_to_neighbours_A": {"Ru": [2.46, 2.58, 2.89, 2.93, 2.94, 3.02], "Al": [2.64, 2.65, 2.71, 2.73, 2.75, 2.76, 2.88]}, "guest_Voronoi_volume_A3": 14.4, "largest_move_of_the_host_A": 0.39, "guest_Bader_charge_e": 1.43, "segregation_energy_eV": 0.29}}], "lowest_form": {"segregation_energy_eV": {"r²SCAN": -2.95, "PBEsol": -3.07, "RPBE": -2.89}, "agreement": "The methods agree on the sign. In r²SCAN, PBEsol and RPBE the interface binds the guest. They span 0.18 eV, or 6% of the largest."}, "cohesion": {"method": "The cell is parted between its two materials by 13 Å of vacuum, with a dipole correction, and relaxed. The change in the work of separation is the guest's energy on the faces less that in its lowest form at the interface (Rice and Wang's measure), so a positive one strengthens it and a negative one embrittles it. This is ideal brittle parting, with no plasticity, and it matters only as far as the guest gathers there. r²SCAN relaxed 3 of the potential's forms on the faces. The two materials stay joined at the cell's second interface.", "lab_check": "This sort missed its lab check, of the sign of a guest's effect on adhesion. With the guest in the lowest form that counted on either face, r²SCAN (in some cases r²SCAN+rVV10) had the right sign in 12 of 13 cases where it lowers a measured adhesion, and in 6 of 11 where it raises one (3 of 11 before we found values on oxides' faces unsound, and stopped counting them). With the guest kept on the wire's face those were 9 of 13 and 9 of 11. Most of the measurements are loose, and a bare face can be far more reactive than a real one.", "doubts": ["The bare oxygen-rich face is far more reactive than a real one, and the lowest way of pairing its oxygens wasn't searched for.", "Some of these results are doubtful; see the notes after them."], "with_the_guest_on_the_face_of_the_wire": {"form": "in place of Ru, in the outermost plane of the face of RuAl", "r²SCAN": {"site_without_the_guest": {"neighbours": "4 Ru at a mean 2.53 Å and 4 Al at a mean 2.92 Å"}, "guest_to_neighbours_A": {"Ru": [2.5, 2.53, 2.56, 2.58], "Al": [2.86, 2.97, 3.0, 3.04]}, "largest_move_of_the_host_A": 0.13, "guest_Bader_charge_e": 1.54, "change_in_work_function_eV": -0.03, "segregation_energy_eV": -2.12}, "change_in_work_of_separation_eV_per_guest": {"r²SCAN": 0.83, "PBEsol": 0.61, "RPBE": 0.77}, "at_this_coverage": {"r²SCAN": {"J_m2": 0.11, "percent_of_the_clean_work": 1.8}}, "agreement": "The methods agree on the sign. In r²SCAN, PBEsol and RPBE it raises the work of this parting, which may not be the easiest. They span 0.22 eV, or 27% of the largest."}, "with_the_guest_on_the_face_of_the_other_material": "No value is given. That parting may be the easier one.", "notes_on_the_results": {"doubts": ["In r²SCAN, PBEsol and RPBE, on the faces, the cell without the guest is magnetic, and the guest can change its moments.", "The clean RuAl parts more easily within itself, so this isn't where the joint would break, and its own atoms may also gain by staying on the other face.", "So its faces are metastable, and the value of a guest that disturbs them is unsure by up to about 2.1 eV."]}}, "structure": {"about": "The lowest form at the interface, relaxed in r²SCAN, in Å, from the guest outwards. The interface is normal to z.", "cell": [[0.0, 8.436, 0.0], [-14.914, 0.0, 0.0], [-0.378, -0.368, 24.604]], "atoms": "Al 0.00 0.00 0.00; O 0.11 -1.49 1.01; O 1.41 0.68 1.04; Ru -1.72 1.87 -0.34; Ru 1.24 -0.12 -2.28; Ru -1.76 -0.03 -1.99; Ru 1.41 -2.34 -0.43; Al 2.72 0.63 -0.34; Al -0.08 2.01 -2.27; Al -0.35 -2.18 -2.32; Si -0.71 -2.46 2.01; Si 2.12 1.79 1.99; Al -3.50 -0.56 -0.10; O -1.75 -1.54 2.84; O -2.33 1.00 2.88; O 1.08 2.89 2.52; O -1.53 -3.51 1.10; O 3.20 2.25 0.83; Ru -0.28 4.03 -0.50; Si -1.75 -0.23 3.77; Ru 2.76 2.14 -2.33; Ru 3.71 -2.10 -0.43; O -3.03 2.90 0.99; O -0.24 0.04 4.31; Al 2.76 -2.17 -2.61; Al -0.27 -0.08 -4.37; O 0.32 -3.14 3.06; Si -3.51 1.75 2.03; O 2.95 1.18 3.22; Al -3.35 1.97 -2.32; O -3.93 -2.14 0.84; O -4.37 0.64 1.13; Al -3.24 -2.14 -2.40; O 3.63 -1.32 2.67; Ru 4.23 -0.11 -2.17; Ru 1.36 4.14 -2.28; Al -3.04 -3.90 0.13; Ru 1.28 2.02 -4.39; Ru -1.86 4.10 -2.28; Ru -1.72 2.05 -4.33; Ru 1.21 -2.22 -4.45; Si 3.44 -0.23 3.84; Al 3.63 3.72 -0.06; Al 2.75 -0.09 -4.41; Ru -1.74 -2.21 -4.39; Ru -4.86 -0.09 -2.19; Al -3.21 -0.08 -4.34; O 2.28 -0.72 4.84; O 3.91 -3.60 1.31; Si 0.92 3.96 3.74; Si 0.82 -0.41 5.46; Si 4.70 -2.36 2.03; O -2.68 -0.54 5.05; O 5.55 -1.65 0.84; Al 5.85 -0.19 -0.15; Al -5.80 0.87 -0.13; O -0.08 3.41 4.89; O -4.43 2.56 3.07; Al -0.25 4.12 -4.43; Si -5.20 -2.50 1.86; O 6.02 1.01 1.10; O -4.50 -3.20 3.14; O -2.54 3.99 4.32; Al 5.69 1.96 -2.26; Ru 4.26 2.02 -4.39; O 0.39 -1.79 6.18; Ru 4.41 4.20 -2.32; Ru -4.61 4.15 -2.13; O 2.38 -4.26 4.40; Ru 4.29 -2.17 -4.49; Al 5.80 -2.08 -2.36; Ru 1.24 -0.07 -6.51; O -6.05 -1.23 2.42; O 0.92 0.79 6.54; O 4.84 0.01 4.60; Ru -1.74 -0.09 -6.49; Al 2.81 4.15 -4.51; Ru -4.71 2.02 -4.43; O -5.13 0.11 4.49; Al -0.27 2.02 -6.51; Ru -4.74 -2.18 -4.40; Si -1.54 3.68 5.54; Si -4.11 3.90 3.93; Al -0.26 -2.19 -6.54; Al -3.27 4.14 -4.50; Al -6.22 -2.29 -2.29; Al -6.22 2.16 -2.47; O -6.62 2.29 0.73; Si -4.15 -0.35 5.67; O -2.05 2.37 6.34; O 5.62 -2.88 3.24; O -6.20 -3.49 1.13; Al 5.76 -0.07 -4.36; O 3.05 2.30 6.19; Al 2.76 2.03 -6.51; Si -6.46 -0.24 3.65; Al -6.30 3.92 -0.26; Al 2.73 -2.19 -6.56; Si 3.49 3.68 5.47; Al -3.20 2.03 -6.49; O 6.39 3.20 2.47; Si 7.10 1.90 1.84; Al -3.22 -2.20 -6.52; O -1.51 -3.52 6.59; O 4.91 3.47 4.71; Al -6.22 -0.07 -4.47; Ru 7.37 -0.04 -2.15; Si -0.56 -2.43 7.32; O -7.05 1.11 3.02; Si 1.99 1.75 7.30; Ru 4.24 -0.07 -6.51; Ru 1.24 4.11 -6.53; Ru -1.73 4.13 -6.55; O -4.10 0.78 6.83; Ru -4.70 -0.08 -6.52; O -4.70 -1.73 6.31; O -1.43 -1.24 7.95; O -4.95 3.78 5.29; Si 6.02 -0.57 5.54; Si 6.08 4.11 3.77; Si -3.06 1.83 7.48; O 3.61 -3.62 6.61; Al 5.74 4.15 -4.54; Ru 7.07 4.14 -2.27; O 5.58 -1.97 6.21; O 1.24 3.01 7.96; Al -6.21 4.14 -4.38; Al -0.27 -0.07 -8.65; Ru 7.18 2.04 -4.41; O 7.36 -0.85 4.67; Ru 7.24 -2.18 -4.42; Ru 4.24 4.14 -6.59; O 3.69 -1.34 7.96; Ru 1.27 2.01 -8.61; Al 5.73 2.03 -6.56; O 2.68 0.94 8.49; Al 5.75 -2.18 -6.55; Si 4.56 -2.53 7.33; Ru 1.22 -2.17 -8.65; O -2.23 1.13 8.67; Ru -1.73 2.04 -8.62; O 0.27 -3.13 8.51; Ru -4.74 4.14 -6.54; Ru -1.72 -2.19 -8.65; Al 2.76 -0.10 -8.66; Al -3.19 -0.08 -8.63; O 6.28 0.49 6.73; Al -6.23 2.02 -6.50; Al -6.21 -2.18 -6.53; Si -1.66 -0.28 9.22; Si -6.48 3.83 5.78; O -3.92 3.03 8.13; Al -0.22 4.13 -8.66; O -6.90 2.36 6.28; Si -5.55 -2.37 7.52; O -7.47 -4.14 4.60; Ru 7.20 -0.08 -6.54; Si 3.38 -0.34 9.19; Ru 4.20 2.04 -8.65; Ru 4.24 -2.19 -8.65; Al 2.70 4.16 -8.67; Ru -4.72 2.02 -8.58; Si 0.85 3.96 9.20; Ru -4.71 -2.18 -8.63; Al -3.24 4.14 -8.65; O -0.35 0.01 10.14; O -4.53 -2.92 8.64; O -6.53 -3.54 7.00; Al 5.69 -0.07 -8.64; Si 7.06 1.72 7.40; O 6.06 2.83 7.97; O -6.50 -1.27 8.20; O 5.39 -3.18 8.54; O -2.75 -1.01 10.18; Ru 7.23 4.14 -6.55; Al -6.21 -0.08 -8.65; O -0.20 3.18 10.18; O 2.48 -1.11 10.33; Ru 1.23 -0.09 -10.77; Al -0.14 2.06 -10.65; Si -4.04 -4.30 9.29; Al -0.25 -2.20 -10.80; Ru -1.75 0.00 -10.90; O 4.65 0.21 10.04; O -6.94 1.24 8.65; O 2.06 -4.05 10.21; Al 5.75 4.13 -8.70; Al 2.71 -2.18 -10.70; Al 2.73 2.03 -10.79; Al -3.32 2.08 -10.63; O -2.73 -4.15 10.22; Al -3.16 -2.19 -10.70; Ru 7.21 2.02 -8.64; Al -6.22 4.14 -8.66; Si -6.61 -0.16 9.35; Ru 7.20 -2.18 -8.64; Si 5.90 3.88 9.20; O -5.33 -0.09 10.36; Ru 4.25 -0.10 -10.85; Ru 1.25 4.15 -10.82; Ru -1.72 4.12 -10.78; Ru -4.66 -0.11 -10.75; Ru 0.55 1.67 11.65; O 4.84 3.29 10.27; Al -0.50 -0.73 11.79; Ru 1.11 -2.61 11.70; Al 2.29 -0.16 11.86; Al -3.80 -0.46 11.54; Ru -2.26 -2.54 11.73; O -5.09 3.67 10.48; Al 5.65 2.05 -10.71; Ru 4.19 4.15 -10.78; Ru -2.13 1.52 12.03; Al 5.74 -2.19 -10.76; Al -0.65 3.95 11.77; Ru 4.05 1.65 11.66; Al -6.16 2.01 -10.66; Al 2.36 3.51 11.79; Ru -4.76 4.20 -10.81; Al -6.27 -2.14 -10.68; Ru 3.76 -2.47 11.82; O 7.15 -0.55 10.46; Al 5.42 -0.54 11.53; Al -3.53 3.64 11.83; Ru 7.16 -0.05 -10.77; Ru -5.12 1.67 11.86; O 7.24 -4.20 10.05; Ru -5.14 -2.67 11.95; Al 5.26 3.93 11.91; Al -6.55 -0.49 11.96; Ru 7.25 4.10 -10.85; Al -6.67 3.70 11.49; Ru 6.85 1.63 11.94; Ru 6.90 -2.58 11.76"}, "notes_on_the_results": {"doubts": ["The clean interface is only metastable. ", "In r²SCAN, at the interface, the final single point has forces of up to 0.34 eV/Å, so the form may lie somewhat lower.", "In r²SCAN and RPBE, at the interface, the cell without the guest is magnetic, which may be an artefact."]}, "run_times": ["relaxations with the learned potential PET-MAD, which propose the guest's sites, 3 runs (128 to 234 atoms): 125 to 1,558 s each on 16 vCPUs (AMD EPYC).", "r²SCAN relaxation, 3 runs (128 atoms): 70 to 198 s each on 8 vCPUs (AMD EPYC).", "r²SCAN single point, with a search for lower electronic states, in the DFT code, 6 runs (128 to 432 atoms): 33 to 358 s each on one H100.", "r²SCAN single point, with a search for lower electronic states, in the DFT code, 10 runs (128 to 234 atoms): 28 to 313 s each on one H200.", "PBEsol stresses of the perfect crystal, for its lattice, in the DFT code (2 atoms): 5 s on 16 vCPUs (AMD EPYC).", "PBEsol single point, with a search for lower electronic states, in the DFT code, 6 runs (128 to 234 atoms): 22 to 109 s each on one H200.", "RPBE stresses of the perfect crystal, for its lattice, in the DFT code (2 atoms): 5 s on 16 vCPUs (AMD EPYC).", "RPBE single point, with a search for lower electronic states, in the DFT code, 6 runs (128 to 234 atoms): 24 to 135 s each on one H200.", "r²SCAN relaxation, 2 runs (234 atoms): 415 to 1,116 s each on 16 vCPUs (Intel Xeon).", "r²SCAN relaxation, 10 runs (234 atoms): 17 to 61 s each on one H200.", "r²SCAN relaxation, 6 runs (234 to 432 atoms): 12 to 136 s each on one H100."]}